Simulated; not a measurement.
{"formula": "In3SnTe4", "space_group": "I4/mmm", "property": "relaxed structure and formation energy", "method": {"name": "r²SCAN+rVV10", "program": "dft"}, "notes": ["A learned potential took the relaxation's first steps, and DFT finished it. No distortion of lower symmetry was looked for, except any that an order of spins or orbitals brings, so the crystal may be unstable against one.", "The values with spin–orbit coupling rest on a further run, with no atom moved. All the others leave it out.", "The hull is built from a list of measured and predicted phases of these elements, in the same method. Most of those were relaxed by a learned potential and then loosely by DFT, which in a few left the potential's cell as it was.", "The states at the Fermi level are averaged over about 0.1 eV.", "A label such as In1 counts that element's sites, in the structure's order.", "The formation energy is relative to fcc In, grey Sn and trigonal Te.", "Our list of phases has no other structure of this formula, so none was compared."], "structure": {"cell": {"a": 6.237, "c": 12.413}, "sites": [["In", "2a", 0, 0, 0], ["In", "4d", 0, 0.5, 0.25], ["Sn", "2b", 0, 0, 0.5], ["Te", "4c", 0, 0.5, 0], ["Te", "4e", 0, 0, 0.2487]], "relaxed_in": "r²SCAN+rVV10", "before_relaxation": {"source": "a calculated one from the Alexandria database", "space_group": "I4/mmm", "cell": {"a": 6.314, "c": 12.636}, "sites": [["In", "2a", 0, 0, 0], ["In", "4d", 0, 0.5, 0.25], ["Sn", "2b", 0, 0, 0.5], ["Te", "4c", 0, 0.5, 0], ["Te", "4e", 0, 0, 0.2486]]}}, "values": {"formation_energy_eV_per_atom": -0.353, "energy_above_hull_meV_per_atom": 46, "cohesive_energy_eV_per_atom": 3.03, "band_gap_eV": 0.0, "states_at_fermi_level_per_eV_per_atom": 0.39, "unenhanced_sommerfeld_coefficient_mJ_per_K2_per_mol_of_atoms": 0.93, "density_g_per_cm3": 6.7, "volume_Å3_per_atom": 30.18, "magnetic_order": "none", "formation_energy_with_spin_orbit_eV_per_atom": -0.346, "band_gap_with_spin_orbit_eV": 0.0, "states_at_fermi_level_with_spin_orbit_per_eV_per_atom": 0.4, "dimensions_of_bonding": 3, "is_polar": false, "nearest_neighbours_Å": {"In–Te": 3.09, "Sn–Te": 3.12}, "neighbours": {"In1": "6 Te (2 at 3.09 and 4 at 3.12 Å) [InTe₆ octahedron]", "In2": "6 Te (2 at 3.10 and 4 at 3.12 Å) [InTe₆ octahedron]", "Sn": "6 Te at 3.12 Å [SnTe₆ octahedron]", "Te1": "4 In (2 at 3.10 and 2 at 3.12 Å) and 2 Sn at 3.12 Å", "Te2": "5 In (1 at 3.09 and 4 at 3.12 Å) and 1 Sn at 3.12 Å"}, "lowest_mixture_of_other_formulas": [{"formula": "InTe", "space_group": "R3m", "share_of_atoms": 0.75, "formation_energy_eV_per_atom": -0.439, "structure_is_by_analogy": true}, {"formula": "SnTe", "space_group": "Fm-3m", "share_of_atoms": 0.25, "formation_energy_eV_per_atom": -0.283, "structure_is_from": "the Materials Project"}], "energy_above_that_mixture_meV_per_atom": 46}, "notes_on_the_results": {"notes": ["Through its 6 Te, In1 shares edges with 8 In and 4 Sn, and corners with 4 In (In–Te–In 180°) and 2 Sn. Through its 6 Te, In2 shares edges with 8 In and 4 Sn, and corners with 6 In (In–Te–In 179 to 180°). Through its 6 Te, Sn shares edges with 12 In, and corners with 2 In and 4 Sn (Sn–Te–Sn 180°).", "No lower state came from starting with parallel or opposed spins."], "on_the_method": {"known_error": "On compounds with a large volume per atom in our tests, it missed measured formation enthalpies by 0.06 eV per atom and volumes by 1.7% on average. Its competing phases and elements may have used any of our builds. Put on one zero, their energies agreed within 0.13 meV per atom in nine of ten, but about one magnetic run in fifty ended in another state."}}, "run_times": {"relaxation_and_ground_state": ["The learned potential PET-MAD, first guess at the structure, which DFT may not use (8 atoms): 10 s on 4 vCPUs (AMD EPYC).", "r²SCAN+rVV10 single point, 8 runs (8 atoms): from 7 s (147 k-points, light settings) to 22 s (36 k-points, spin-polarised) on 4 vCPUs (AMD EPYC), summing to 1.8 min.", "r²SCAN+rVV10 single point, 3 runs (16 atoms, 64 k-points, spin-polarised, light settings): 8 to 12 s each on 16 vCPUs (AMD EPYC), summing to 28 s.", "r²SCAN+rVV10 relaxation (8 atoms, 147 k-points, 4 steps): 9 s on 16 vCPUs (AMD EPYC).", "r²SCAN+rVV10 single point with band energies (8 atoms, 200 k-points, bands at 100 k-points): 8 s on 16 vCPUs (AMD EPYC).", "r²SCAN+rVV10 single point with density of states (8 atoms, 75 k-points, 600-point k-mesh for the density of states): 14 s on 4 vCPUs (AMD EPYC).", "r²SCAN+rVV10+SOC single point with density of states (8 atoms, 75 k-points, 600-point k-mesh for the density of states): 15 s on 16 vCPUs (AMD EPYC).", "Together these used 25 vCPU-minutes."]}}